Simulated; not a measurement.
{"formula": "ScInSnI6", "space_group": "P312", "property": "band gap", "method": {"name": "HSE06, without phonons or spin–orbit coupling, but for the values that name the coupling", "program": "dft", "known_error": "In our tests on 31 oxides and halides of Zn, Cd, Ga, In, Ge, Sn or Sb, HSE06's gap was nearly always narrower than the measured one, by 0.55 eV on average."}, "notes": ["HSE06's band edges were sought on its k-mesh, at points where the ground state's bands lie at or near their edges, and where its own levels pointed to a narrower gap. So a place that symmetry doesn't fix is usually taken from those bands, and is only rough.", "The change that spin–orbit coupling makes to the gap is from HSE06 made self-consistent with it.", "Coordinates of k are in the reciprocal axes of the conventional cell."], "structure": {"cell": {"a": 7.764, "c": 7.182}, "sites": [["Sc", "1a", 0, 0, 0], ["In", "1d", "1/3", "2/3", 0.5], ["Sn", "1e", "2/3", "1/3", 0], ["I", "6l", 0.3093, 0.0162, 0.2378]], "relaxed_in": "r²SCAN+rVV10", "starting_structure": "a calculated one from the Alexandria database"}, "values": {"band_gap_eV": 2.37, "gap_type": "indirect", "valence_top_at": "Γ", "conduction_bottom_at": "near k = (0.49, −0.24, 0.39)", "least_direct_gap_eV": 2.53, "least_direct_gap_at": "near k = (0, 0, 0.2)", "band_gap_with_spin_orbit_eV": 2.25, "least_direct_gap_with_spin_orbit_eV": 2.37}, "ground_state": {"method": "r²SCAN+rVV10", "program": "dft", "energy_above_hull_meV_per_atom": 40, "band_gap_eV": 1.76, "band_gap_with_spin_orbit_eV": 1.64, "magnetic_order": "none"}, "run_times": {"this_property": ["HSE06 single point with band energies, 2 runs (9 atoms): 14 s (12 k-points, bands at 3 k-points) and 85 s (36 k-points, bands at 7 k-points) on 16 vCPUs.", "HSE06+SOC single point with band energies (9 atoms, 12 k-points, bands at 3 k-points): 3.8 min on 32 vCPUs (Intel Xeon).", "Together these used 2.4 vCPU-hours."]}}